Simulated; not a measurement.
{"formula": "Ti3VIn2", "space_group": "Cmmm", "property": "altermagnetism and spin splitting", "method": {"name": "r²SCAN", "program": "dft", "known_error": "Its classing of a given order agreed with a second analysis for all 137 antiferromagnets in our tests, so it is as sure as the calculated order and structure."}, "notes": ["In the calculated order, spins are opposed in half of the V–V pairs at 2.91 Å and in all at 4.05 Å. The real crystal's pattern can be another.", "The remaining notes are on the crystal's structure and ground state.", "r²SCAN can give a metal moments that are too large, or that the real one lacks, and can choose the wrong order."], "caution": "The crystal's structure or ground state is in some doubt; see the notes after the results.", "structure": {"cell": {"a": 4.045, "b": 12.804, "c": 8.416}, "sites": [["Ti", "4k", 0, 0, 0.2421], ["Ti", "8n", 0, 0.3298, 0.2293], ["V", "4i", 0, 0.1683, 0], ["In", "2b", 0.5, 0, 0], ["In", "2c", 0.5, 0, 0.5], ["In", "4j", 0, 0.1679, 0.5]], "relaxed_in": "r²SCAN", "starting_structure": "a calculated one from the Alexandria database"}, "values": {"is_altermagnet": false, "largest_spin_moment_within_a_sphere_μB": 1.92}, "ground_state": {"method": "r²SCAN", "program": "dft", "energy_above_hull_meV_per_atom": 50, "magnetic_order": "antiferromagnetic"}, "notes_on_the_results": {"notes": ["It isn't an altermagnet, since a translation takes one spin's atoms to the other's, which makes the two spins' bands the same at every k-point. None of the orders that were searched is one.", "The remaining notes are on the crystal's structure and ground state.", "Started from a learned potential's guess instead, DFT relaxes the crystal into another form, with space group Cmmm and 17.78 Å³ per atom, which is 17 meV per atom lower, and which the energy above the hull doesn't count.", "In its magnetic order, a distortion strains the crystal by up to 0.9% and shifts atoms by up to 0.09 Å, which is averaged out in the structure that is given."]}}